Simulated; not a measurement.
{"formula": "RbZn4(BO3)3", "space_group": "P2/c", "property": "point defect", "of": {"defect": "Be on B's site", "site": ["B", "2f", 0.5, 0.6538, 0.25]}, "method": {"name": "HSE06 supercell at one k-point, with the atoms held where r²SCAN left them after a search in PBEsol, and corrected for its size", "program": "VASP 6.6.1, with our DFT code for the band gap and the permittivities, and pydefect 0.10.1 for the correction", "known_error": "Only two deep acceptors' levels were checked, which were 0.06 and 0.13 eV deeper than measured; it binds localised holes less deeply than our study in r²SCAN, by up to 2 eV in the widest gaps."}, "notes": ["Charges from +1 to −1 were calculated, in a supercell of 68 atoms whose images lie 8.5 Å apart. There, at one mean-value k-point, away from Γ, VASP relaxed nine defect structures with PBEsol, and then, with r²SCAN, the best at each charge that the defect held. A relaxation stops, often at its first step in the second functional, once it is predicted to gain under 4 meV more in the first or 8 meV in the second, and that gain is counted. One that runs out of steps may have up to 50 meV left. The size correction (after Kumagai and Oba) uses a static permittivity of 6.7 to 8.2 by axis. Of two sites it is on the one that is lowest at a charge of −1, by 0.24 eV in PBEsol. Its other charges were started only there, and on another site its levels may differ.", "This Be has no valence electron left to give once the defect's charge is −1, so at +1 the further holes are on the host's atoms. Only the nearest neighbours are listed, so longer bonds may be left out.", "The remaining notes are on the crystal's structure and ground state.", "The gap in r²SCAN is typically 20 to 30% too narrow, by our tests."], "caution": "Some of these results are doubtful; see the notes after them.", "structure": {"cell": {"a": 6.854, "b": 5, "c": 12.696, "beta": 92.46}, "sites": [["Rb", "2e", 0, 0.2289, 0.25], ["Zn", "4g", 0.209, 0.3348, 0.5609], ["Zn", "4g", 0.487, 0.1494, 0.1246], ["B", "2f", 0.5, 0.6538, 0.25], ["B", "4g", 0.1897, 0.1531, 0.9535], ["O", "2f", 0.5, 0.3773, 0.25], ["O", "4g", 0.0436, 0.2525, 0.8914], ["O", "4g", 0.2628, 0.1057, 0.4381], ["O", "4g", 0.2737, 0.2956, 0.0378], ["O", "4g", 0.4065, 0.2087, 0.669]], "relaxed_in": "r²SCAN", "starting_structure": "a measured one from the Crystallography Open Database"}, "values": {"host_band_gap_eV": 4.76, "stable_charges": null, "transition_levels": [{"charges": "+1/0", "above_valence_band_eV": null, "below_conduction_band_eV": null}, {"charges": "0/-1", "above_valence_band_eV": null, "below_conduction_band_eV": null}]}, "ground_state": {"method": "r²SCAN", "program": "our DFT code", "energy_above_hull_meV_per_atom": 4, "magnetic_order": "none"}, "notes_on_the_results": {"notes": ["VASP then ran HSE06 on four of the defect's structures and on the perfect cell, with the atoms held. Those are the states that were stable in r²SCAN or might become so, and the hybrid hasn't tested any other charge. The valence-band top is the perfect cell's highest level, moved by r²SCAN's step from its k-point to the true top, and the gap of 4.8 eV is HSE06's by our DFT code.", "As the Fermi level rises through the gap, the defect's charge seems to go from +1 to 0, then −1. (+1/0) isn't settled: at a charge of 0, the study in r²SCAN, with self-interaction taken out, traps its hole, and the hybrid binds it less than that study does, and by under 0.6 eV if at all, on a structure from that study. The charge of +1 may not be stable at all, since the state at a charge of 0 may lie lower. (0/−1) isn't settled: at a charge of 0, the study in r²SCAN, with self-interaction taken out, traps its hole, and the hybrid binds it less than that study does, and by under 0.6 eV if at all, on a structure from that study. Whatever that state's energy, the charges +1 and −1 cross 0.45 eV above the valence-band top and 4.31 eV below the conduction-band bottom, so the acceptor level is at least that deep.", "Counting from the valence-band top, the study from r²SCAN's energies, in the same gap, has (0/−1) at 1.18 eV. That study's energy at a charge of 0 isn't plain r²SCAN's, whose self-interaction tends to spread a carrier. The trapped hole's energy is taken from its orbital, as calculated in the same structure without that carrier.", "At a charge of −1, it has 3 O at 1.52 Å, where B had 3 O at 1.38 Å. At a charge of +1, it has 3 O at 1.42 to 1.52 Å, where B had 3 O at 1.38 Å, and two O have formed a bond of 1.58 Å.", "With self-interaction taken out, the study in r²SCAN traps a hole 1.18 eV from the valence-band top, at a charge of 0. Methods can differ by half an eV or more on such a carrier, even on one structure.", "These further numbers aren't settled. A state at a charge of 0 isn't counted, since a carrier is bound less than in r²SCAN with its self-interaction taken out. If it is counted, then by HSE06's own states, at +1, 0 and −1, (+1/0) lies 0.36 eV above the valence-band top, and (0/−1) lies 0.55 eV above the valence-band top.", "No starting structure put a second hole into the first one's distortion, so a state with two may lie lower than any here, which would deepen its level or add one.", "HSE06 often makes so wide a gap too narrow, by a few tenths of an eV or, in the widest, by over 2 eV, so levels may lie further from one edge or both than is given, and one just inside the true gap may be missed."]}, "run_times": {"this_property": ["Our DFT code, r²SCAN single point (34 atoms, 24 k-points): 45 s on 4 vCPUs (Intel Xeon).", "Our DFT code, HSE06 single point with band energies (34 atoms, 18 k-points, bands at 1 k-point): 2.6 min on 16 vCPUs (Intel Xeon).", "Our DFT code, r²SCAN single point with band energies (34 atoms, 50 k-points, bands at 4 k-points): 18 s on 16 vCPUs (Intel Xeon).", "Our DFT code, r²SCAN DFPT Γ-point phonons, permittivity and Born charges with their ground state (34 atoms, 24 k-points, further k-points of its own for the field's response): 3.3 min on 16 vCPUs (Intel Xeon).", "pydefect, finite-size charge corrections, 17 runs: 2 to 4 s each on 4 vCPUs (AMD EPYC), summing to 48 s.", "Its runs, timed or not, include those on the perfect crystal, and the semilocal search for the defect's structures."]}}